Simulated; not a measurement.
{"formula": "TaCo2", "space_group": "Fd-3m", "property": "relaxed structure and ground state", "method": {"name": "vdW-DF3-opt2", "program": "VASP 6.6.1", "in_general": "The crystal is relaxed with density functional theory in VASP, a plane-wave PAW code, using vdW-DF3-opt2, a nonlocal van der Waals functional, with spin. DFT starts from a learned potential's guess (PET-MAD or PET-OMat) where that lies near the starting structure, and from the starting structure too where the guess goes far. A few collinear magnetic orders are tried wherever a moment survives, and the relaxation keeps the starting symmetry unless such an order lowers it. All this is at 0 K, for perfectly ordered crystals, without zero-point energy, spin–orbit coupling or a Hubbard U. VASP gives the energies, forces and stresses, and our own optimiser moves the atoms and the cell, with the stress corrected for the finite cutoff.", "caveats": ["This functional's exchange is a GGA's, which makes a magnetic insulator's gap far too narrow, or closes it. In our test rev-vdW-DF2 gave NiCl₂ 1.0 eV, where HSE06 gave 4.2."]}, "notes": ["This functional's exchange is a GGA's, which makes a magnetic insulator's gap far too narrow, or closes it. In our test rev-vdW-DF2 gave NiCl₂ 1.0 eV, where HSE06 gave 4.2."], "caution": "Some of these results are doubtful; see the notes after them.", "structure": {"origin_choice": 2, "cell": {"a": 6.676}, "sites": [["Ta", "8a", 0.125, 0.125, 0.125], ["Co", "16d", 0.5, 0.5, 0.5]], "relaxed_in": "vdW-DF3-opt2", "starting_structure": "a measured one from the Crystallography Open Database", "before_relaxation": {"space_group": "Fd-3m", "origin_choice": 2, "cell": {"a": 6.71}, "sites": [["Ta", "8a", 0.125, 0.125, 0.125], ["Co", "16d", 0.5, 0.5, 0.5]]}}, "values": {"volume_Å3_per_atom": 12.4, "density_g_per_cm3": 13.34, "formation_energy_eV_per_atom": -0.242, "band_gap_eV": 0.0, "magnetic_order": "ferromagnetic", "net_spin_moment_μB_per_formula_unit": 0.59, "largest_atomic_spin_moment_μB": 0.31}, "measured": ["Measured at an unlisted temperature: a = 6.710 Å (Dopovidi Akademii Nauk Ukrains'koi RSR, Seriya A: Fiziko-Tekhnichni ta Matematichni Nauki, page 852, 1971; COD 1525074). The relaxed volume is 1.5% smaller."], "notes_on_the_results": {"notes": ["Relaxed TaCo₂: space group Fd-3m, 6 atoms in the primitive cell, 12.40 Å³ per atom, 13.34 g/cm³", "Neighbours: Ta has 12 Co at 2.77 Å and 4 Ta at 2.89 Å. Co has 6 Co at 2.36 Å and 6 Ta at 2.77 Å [icosahedron].", "Formation energy: −0.242 eV per atom, from bcc Ta (space group Im-3m) and ferromagnetic hcp Co (space group P6_3/mmc).", "Magnetism: ferromagnetic, with a net moment of 0.59 μB per formula unit (μ₀M = 0.185 T). The moments within atomic spheres, whose radii are about 0.4 of each atom's shortest bond and so grow with it, are Co 0.31 μB. DFT often gives a metal weak moments that the real one lacks, so these may not be real.", "This is the lowest state found from seven collinear starts. On the structure relaxed from parallel spins, rougher runs with fewer k-points give the states these energies in meV per Co: parallel, 0; no moments, +3.4. With the full k-points, and relaxed only where that promised a gain, the best other state lies 4.4 meV per Co higher.", "Band gap (vdW-DF3-opt2): none, so it is a metal. The density of states at the Fermi level, averaged over about 0.1 eV, is 1.36 per eV per atom. Its spin polarisation is 25%, in favour of the minority spin."]}, "run_times": {"this_calculation": ["VASP, vdW-DF3-opt2 single point, 12 runs: from 47 s (6 atoms, 8×8×8 k-mesh, spin-polarised, light settings) to 6.8 min (12 atoms, 256 k-points, spin-polarised, light settings) on 16 vCPUs, summing to 23 min.", "The learned potential PET-OMat, finite-difference Hessian to precondition DFT's relaxation (6 atoms): 9 s on 4 vCPUs (Intel Xeon).", "VASP, vdW-DF3-opt2 relaxation (6 atoms, 7×7×7 k-mesh, spin-polarised, 3 steps): 3.2 min on 16 vCPUs (AMD EPYC).", "VASP, vdW-DF3-opt2 single point with band energies (6 atoms, 9×9×9 k-mesh, bands at 68 k-points, spin-polarised): 2.9 min on 16 vCPUs (AMD EPYC).", "Together these used 7.7 vCPU-hours."]}}